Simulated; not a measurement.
{"material": "amorphous Sb₄₃Si₁₉Se₂₈Te₁₀", "nominal_atomic_percent": {"Sb": 43.0, "Se": 28.0, "Si": 19.0, "Te": 10.0}, "how_its_cells_were_made": "A learned potential (a NEP) cooled 6 melts of about 100 atoms (starting temperature 1200 K) at 0.7 K/ps, under 0.3 GPa, and another, PET-MAD, annealed them. VASP, in r²SCAN+rVV10 without spin, then relaxed each glass's atoms and volume at 0 K. The melts were cooled under a load, which was chosen to bring six trial glasses near their measured densities. So fast a quench leaves more disorder than a real glass has, and the composition may really crystallise or unmix.", "cell": "Number 4 of 6. One cell's values scatter about the glass's.", "atoms_in_the_cell": {"Sb": 44, "Se": 28, "Si": 19, "Te": 10}, "structure": {"method": "A learned potential's quench, last relaxed in r²SCAN+rVV10 by our DFT code.", "cubic_cell_side_angstrom": 14.713, "positions_angstrom": {"Sb": [[7.77, 2.58, 8.81], [9.89, 5.95, 4.03], [13.0, 7.53, 14.36], [0.05, 11.37, 3.98], [13.31, 2.03, 11.82], [1.91, 12.33, 1.96], [6.3, 14.09, 6.2], [0.8, 1.06, 3.98], [9.48, 10.86, 8.55], [5.76, 0.02, 13.11], [12.65, 8.97, 2.96], [9.02, 4.6, 7.04], [9.44, 13.57, 10.91], [9.23, 5.65, 14.02], [10.21, 14.44, 3.61], [14.62, 14.48, 1.56], [5.43, 2.51, 14.65], [10.68, 7.23, 1.5], [14.51, 13.68, 5.69], [5.06, 0.11, 10.13], [9.76, 14.25, 14.6], [10.98, 10.6, 4.61], [2.09, 9.91, 5.38], [9.41, 11.33, 2.32], [7.4, 0.51, 3.22], [5.54, 10.76, 7.79], [0.11, 3.86, 10.08], [8.81, 1.23, 12.4], [5.9, 2.15, 6.66], [9.82, 3.11, 0.55], [3.3, 12.48, 10.78], [8.34, 8.89, 1.32], [7.42, 12.63, 14.23], [12.03, 11.12, 1.08], [10.87, 0.29, 8.85], [11.72, 13.41, 12.57], [4.79, 9.22, 13.52], [14.56, 2.11, 7.82], [1.76, 13.18, 7.8], [3.9, 12.42, 5.99], [11.42, 12.62, 7.28], [3.25, 13.37, 13.56], [9.32, 8.96, 6.34], [0.69, 10.08, 0.48]], "Se": [[10.77, 7.76, 10.4], [4.36, 7.08, 4.33], [0.25, 4.16, 6.09], [4.61, 10.03, 2.04], [0.27, 6.34, 2.6], [1.95, 0.84, 12.92], [12.17, 6.31, 5.29], [3.52, 4.59, 6.74], [12.43, 5.49, 12.82], [3.02, 3.9, 2.77], [0.99, 7.59, 6.07], [9.35, 13.53, 5.93], [2.34, 10.04, 13.15], [4.12, 7.64, 8.16], [12.92, 3.5, 2.93], [7.05, 6.28, 6.58], [13.28, 9.76, 8.41], [4.8, 3.89, 11.34], [2.64, 6.64, 0.1], [6.73, 13.26, 8.71], [12.82, 5.18, 9.1], [0.01, 7.65, 11.24], [14.44, 11.28, 11.63], [4.16, 7.39, 11.73], [0.51, 3.54, 14.67], [2.15, 9.96, 9.18], [7.57, 6.02, 10.77], [11.58, 2.59, 6.24]], "Si": [[0.17, 9.64, 10.05], [6.25, 4.5, 9.65], [1.5, 1.48, 0.38], [3.24, 8.8, 3.29], [11.54, 9.59, 13.7], [7.48, 2.55, 1.58], [1.7, 7.97, 1.75], [10.62, 3.7, 2.95], [10.03, 2.12, 4.56], [3.11, 6.81, 6.24], [12.19, 10.93, 11.88], [1.63, 5.0, 1.34], [12.72, 6.63, 10.84], [5.75, 5.86, 12.17], [11.5, 9.88, 9.84], [7.94, 2.98, 5.27], [5.27, 5.66, 7.83], [3.48, 1.95, 1.63], [12.92, 4.16, 5.13]], "Te": [[6.46, 6.01, 14.61], [6.98, 10.29, 5.44], [9.05, 9.3, 13.33], [2.53, 1.21, 7.97], [5.66, 11.06, 11.42], [3.57, 0.41, 3.66], [6.9, 4.33, 3.33], [10.75, 2.91, 11.09], [6.04, 13.18, 1.94], [13.43, 14.55, 9.96]]}}, "density": {"method": "The volume that VASP's r²SCAN+rVV10 gave after the learned potential's quench.", "known_error": "It was about 4% under the measured density in 32 chalcogenide glasses and films.", "g_per_cm3": 4.89}, "thermal_conductivity": {"method": "Calculated by the harmonic theory of Allen and Feldman, in r²SCAN+rVV10 without spin, by our plane-wave PAW DFT code. That relaxed the cell's atoms again at its volume, to 0.003 eV/Å, and found its force constants by perturbation theory, at 300 eV and Γ. They were interpolated to 4×4×4 wavevectors. The long-ranged forces of the Born charges are left out in this cell, where the filled and empty levels at that k-point, which may be a defect's, lie within 0.5 eV, and the levels there are smeared by 0.05 eV. A mode's diffusivity sums its couplings to the others by the heat flux, and we gave that sum's delta function a Gaussian's standard deviation of 0.39 meV, which is four spacings of the lower half of the modes. The modes have Bose–Einstein statistics, and the structure is frozen at every temperature. Anharmonicity, the long free paths of sound waves, any electrons' heat and a film's interfaces are left out.", "known_error": "It usually reads low, and it failed its check on changes. For about 35 chalcogenide glasses and films at room temperature, it gave a median of about 0.75 of the measured value, and 0.6 to 1.15 for eight in ten. Most bulk selenides read about 0.7, as did Ge₂Sb₂Te₅, the best-measured film, while one laboratory's films and two Te-rich glasses mostly read high. It followed the changes among bulk Ge–Ga–Se glasses, but among like tellurides it did worse than assuming none. Other temperatures are unchecked, and many such glasses soften or crystallise below 600 K.", "at_300_k_w_per_m_k": 0.123, "along_x_y_and_z_at_300_k_w_per_m_k": [0.0988, 0.14, 0.129], "by_temperature_w_per_m_k": {"100 K": 0.114, "150 K": 0.119, "200 K": 0.121, "250 K": 0.122, "300 K": 0.123, "400 K": 0.123, "500 K": 0.123, "600 K": 0.123}}, "run_times": ["r²SCAN+rVV10 relaxation, perturbation theory and Allen–Feldman sums in our DFT code (101 atoms): 952 s on 16 vCPUs (AMD EPYC)."]}